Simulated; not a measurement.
{"step": "CH2CHCHC* → CHCHCHC* + H*", "face": "θ-CuAl₂(101)", "about": "Part of a network of reactions for the thermal atomic layer deposition of CuAl2 on itself. The slab was cut from the crystal at rev-vdW-DF2's lattice (a = 6.044, c = 4.870 Å), and is 6.3 Å thick, with its lowest 42% of atoms held and Al and Cu outermost. In rev-vdW-DF2 its surface energy is 20% above that of the lowest face that was tried, (001), at chemical potentials midway between those of the film's equilibria with its two neighbouring solids. In rev-vdW-DF2's tests of this slab with Cl, CO and an adatom, a finer k-mesh than the energies' moved an energy of adsorption by up to 0.03 eV (2.5%), a wider cell (where the site was the same) by 0.01 eV (1.1%), and more held layers by 0.11 eV (10.4%), where the percentages are of those energies' mean size. By rev-vdW-DF2's static energies this ending would take up more Al even at the film's Al-poor limit, so a lone fragment here binds to a face that would probably be partly covered. The film is taken to be this form of the crystal, though it may grow in another, or be amorphous.", "method": "Plane-wave PAW DFT in our DFT code. rev-vdW-DF2 made the structures and vibrations, from starts that learned potentials proposed, and r²SCAN+rVV10, optB88-vdW and RPBE are single points on those structures. optB88-vdW is close kin to rev-vdW-DF2, so their agreement shows little, and RPBE has no dispersion, so it binds large fragments too weakly. A star marks what is adsorbed. Each fragment is alone in its cell on a clean face, where a film that grows is crowded and rough. Energies are electronic, with no zero-point energy unless they say so. The slab is Al48Cu24, with its lowest 30 atoms held, in a cell of 1.41 nm² by 22.5 Å, with a dipole correction. Its k-mesh is 2×2 shifted for structures and 3×3 shifted for energies, which are extrapolated from a Gaussian smearing of 0.2 eV. Each energy had a search for lower electronic states. rev-vdW-DF2's also tested for a magnet, and the other methods have spin only where it found one. Wavenumbers are with the slab held still, so by the reduced mass the stretch of a bond to one of its atoms is too low, by up to about half where that atom is much the lighter. Reactants and products are each at their lowest found, and apart, from runs that aren't among those timed here. Atoms count as bonded within 1.22 times the sum of their covalent radii plus 0.1 Å, and hollows of different stacking aren't told apart.", "search": "The learned potential PET-MAD began 18 scans and 40 guesses with the bonds half made, and refined the lowest, which it also tried at 24 other places. Another learned potential climbed from 32 copies of the lowest tops. DFT tried 4 of the lowest paths, and a lower one may exist. Moves between sites and conformers are taken to be faster than the step. One calculator jumped between all these structures, which is the likely cause of any warning on its trajectory's energy.", "known_errors": ["Against 15 barriers of small molecules on Ru, Rh, Ir and NiAl, derived from measurements (three are those of functionals that match molecular beams, one of them RPBE), the mean absolute error was 0.41 eV (46% of the mean size) in rev-vdW-DF2, 0.50 (55%) in r²SCAN+rVV10, 0.35 (39%) in optB88-vdW and 0.16 (18%) in RPBE. On average rev-vdW-DF2 put the 7 from the gas 0.56 eV (77%) too low, the 5 splittings on the surface 0.29 eV (31%) too low and the 3 recombinations 0.28 eV (22%) too high. In rev-vdW-DF2, 29 differences between them of over 0.2 eV (0.87 on average) were 58% off, and 86% had the right sign. So rev-vdW-DF2 missed our pass mark (0.2 eV and 25%, with differences under 50% off and 85% right in sign). RPBE met it. Trends between faces are barely tested. No measured case had a halogen, a precursor or a large ligand, or was on Mo or a silicide.", "A random 162 steps were searched again on PET-MAD alone, about three times as hard and from another seed. In rev-vdW-DF2 its top was over 0.1 eV lower (about 14% of a typical barrier) in 24, and that much higher in 11. Only 10 of the lower ones were converged saddles that lead to the products, and those were at most 0.5 eV lower.", "As a test of the program alone, VASP made r²SCAN+rVV10 single points on the same structures for 1099 steps of smaller fragments without spin. Its barriers differed from our DFT code's by a mean 0.004 eV (0.6% of their mean size), and by at most 0.03."], "outcome": "The top is a saddle that was converged on DFT's forces, with a negative curvature along its mode. DFT relaxations from its two sides gave the structures before and after it. Those could stop at 0.05 eV/Å, so either may be a shelf and no true minimum.", "top_above_the_reactants_eV": {"rev-vdW-DF2": 1.06, "r²SCAN+rVV10": 1.1, "optB88-vdW": 1.05, "RPBE": 1.12, "range": "0.07 eV, 6% of their mean size (0.05 eV without RPBE)"}, "reaction_energy_eV": {"rev-vdW-DF2": 0.3, "r²SCAN+rVV10": 0.24, "optB88-vdW": 0.26, "RPBE": 0.37, "range": "0.13 eV, 44% of their mean size (0.06 eV without RPBE)", "signs": "agree"}, "rates": {"about": "By transition-state theory, at kT/h over the highest in free energy of the top and the two sides, with no tunnelling, diffusion or count of equivalent paths. Where two fragments meet, a constant is per site, and is to be multiplied by both coverages. The adsorbate's atoms vibrate harmonically on a rigid slab, with imaginary modes and those under 50 cm⁻¹ raised to that, which understates the entropy of what is loosely bound.", "°C": [200, 300, 400], "forward": {"rev-vdW-DF2_zero_point_change_to_the_top_eV": -0.17, "rev-vdW-DF2_prefactor_over_the_top_at_300_°C_per_s": "1.4e+13", "log10_rate_constant_per_s": {"rev-vdW-DF2": [3.6, 5.3, 6.6], "r²SCAN+rVV10": [3.2, 5.0, 6.3], "optB88-vdW": [3.7, 5.4, 6.6], "RPBE": [3.0, 4.8, 6.1], "range": [0.7, 0.6, 0.5], "range_without_RPBE": [0.5, 0.4, 0.3]}}, "backward": {"rev-vdW-DF2_zero_point_change_to_the_top_eV": -0.04, "rev-vdW-DF2_prefactor_over_the_top_at_300_°C_per_s": "1.0e+13", "log10_rate_constant_per_s": {"rev-vdW-DF2": [5.3, 6.7, 7.7], "r²SCAN+rVV10": [4.2, 5.8, 6.9], "optB88-vdW": [4.9, 6.4, 7.4], "RPBE": [5.4, 6.8, 7.7], "range": [1.2, 1.0, 0.8], "range_without_RPBE": [1.1, 0.9, 0.8]}}}, "in_rev-vdW-DF2": {"apart": {"CH2CHCHC*": "C to 3 Al; C to 1 Cu (×2); C to 1 Al", "CHCHCHC*": "C to 3 Al; C to 1 Al and 1 Cu", "H*": "H to 1 Al and 1 Cu"}, "along_the_path": {"before": {"eV_against_the_top_on_the_structures_mesh": -1.04, "parting_C6–H7_Å": 1.1, "bonded": "C to 4 Al; C to 1 Cu (×2); C to 1 Al"}, "top": {"eV_against_the_top_on_the_structures_mesh": 0.0, "parting_C6–H7_Å": 1.69, "bonded": "C to 4 Al; C to 1 Al and 1 Cu; H to 1 Cu"}, "after": {"eV_against_the_top_on_the_structures_mesh": -0.52, "parting_C6–H7_Å": 2.71, "bonded": "C to 4 Al; C to 1 Al; C to 1 Al and 1 Cu; H to 1 Al and 1 Cu"}}, "at_the_top": {"bonds_to_the_slab_Å": {"C1–Al(s)": [1.99, 2.1, 2.18, 2.19], "C6–Al(s)": [1.99], "C6–Cu(s)": [2.32], "H7–Cu(s)": [1.6]}, "own_bonds_Å": {"C1–C2": 1.46, "C2–H3": 1.1, "C2–C4": 1.39, "C4–H5": 1.1, "C4–C6": 1.43, "C6–H8": 1.1}, "bader_charge_e": -3.06, "bader_charges_e": {"C1": -2.02, "C2": -0.1, "H3": 0.0, "C4": -0.04, "H5": 0.03, "C6": -0.71, "H7": -0.27, "H8": 0.04}, "work_function_eV": {"clean": 4.6, "with_it": 4.36}, "d_band_centre_of_the_bonded_atoms_when_clean_eV": -3.3, "largest_move_of_a_slab_atom_Å": 0.59, "wavenumbers_cm-1": "982i 120 155 246 270 353 403 490 552 605 714 729 864 918 988 1057 1159 1185 1365 1401 1542 2925 3026 3045", "structure_Å": "C1 0.00 0.00 0.12; C2 0.34 -0.40 1.48; H3 -0.42 -0.90 2.11; C4 1.54 -0.09 2.10; H5 1.72 -0.45 3.12; C6 2.44 0.83 1.47; H7 3.93 0.30 0.88; H8 3.13 1.37 2.13; Al(s) 0.95 -0.51 -1.69; Al(s) -1.45 1.30 -0.31; Al(s) 1.45 1.63 -0.05; Al(s) -1.10 -1.87 -0.09; Cu(s) 3.17 -0.58 -0.22"}}, "doubts": ["Some of these results are doubtful; see the notes after them."], "notes_on_the_results": {"doubts": ["CH2CHCHC* moves an atom of the slab by 0.88 Å, so it doesn't simply lie on the face as that was cut."]}, "run_times": ["a search for a fragment's poses with the learned potential PET-MAD (80 atoms): 717 s on 16 vCPUs (AMD EPYC).", "a search for a step's saddles with the learned potential PET-MAD (80 atoms): 692 s on 16 vCPUs (Intel Xeon).", "rev-vdW-DF2 search for a saddle and its ends in our DFT code, with the learned potential PET-MAD choosing the steps, 2 runs (80 atoms): 1,225 to 1,356 s each on 16 vCPUs (AMD EPYC, Intel Xeon).", "rev-vdW-DF2 relaxation of a slab in our DFT code (72 atoms): 53 s on 16 vCPUs (Intel Xeon).", "rev-vdW-DF2 single point on a slab in our DFT code, with a search for lower electronic states, 3 runs (72 to 80 atoms): 18 to 385 s each on 16 vCPUs (AMD EPYC, Intel Xeon).", "r²SCAN+rVV10 single point on a slab in our DFT code, with a search for lower electronic states, 2 runs (72 to 80 atoms): 152 to 224 s each on 16 vCPUs (Intel Xeon).", "optB88-vdW single point on a slab in our DFT code, with a search for lower electronic states, 2 runs (72 to 80 atoms): 28 to 73 s each on 16 vCPUs (AMD EPYC, Intel Xeon).", "RPBE single point on a slab in our DFT code, with a search for lower electronic states, 2 runs (72 to 80 atoms): 21 to 28 s each on 16 vCPUs (AMD EPYC).", "searches for saddles and their ends with a learned potential, and not DFT (80 atoms): 9 s on one shared H100.", "rev-vdW-DF2 force constants of an adsorbate by finite differences in our DFT code, 2 runs (80 atoms): 282 to 556 s each on 16 vCPUs (AMD EPYC, Intel Xeon)."]}